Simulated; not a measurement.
{"formula": "Gd(SO4)(OH)", "space_group": "P2_1/c", "property": "dielectric response", "method": {"name": "r²SCAN finite displacements for the vibrations and the Born charges, by forces and Berry phases, and HSE06 perturbation theory for the electronic permittivity, at 0 K, in its magnetic order", "program": "dft", "known_error": "In our tests of this method on magnetic insulators in which HSE06 gave a value, most of them with a U, the electronic permittivity was typically 5% from the measured one (12 crystals, whose mean errors reached 10%), and the static one typically 7% (15, many measured at room temperature, whose mean errors reached 21%), but no tested crystal was molecular or hydrogen-bonded."}, "notes": ["Perturbation theory here doesn't take r²SCAN with spin, so the electronic permittivity is HSE06's, on the same structure.", "Harmonic stretches of bonds to H lie several per cent above the real ones.", "Any group that turns in the real crystal, and would add to the static permittivity, is held here in one orientation.", "The indices and the reflectance, at normal incidence, hold well below the gap and above the vibrations, and the polarisability is by Clausius and Mossotti's relation. A single permittivity is a mean over directions, and the single index and the reflectance follow from the mean electronic permittivity. The principal indices are listed lowest first, and the birefringence is their spread.", "Tensors have x along a and y in the plane of a and b, and a Born tensor is that of the atom at its site's listed position, with a row for each direction of the field. An element's sites are numbered in the structure's order.", "The listed frequencies are harmonic, at Γ and transverse, with each degenerate set given once. Stability away from Γ wasn't calculated.", "The remaining notes are on the crystal's structure and ground state.", "The gap in r²SCAN is typically 20 to 30% too narrow, by our tests.", "r²SCAN can choose the wrong magnetic order, or give one to a crystal that really has none."], "caution": "The crystal's structure or ground state is in some doubt; see the notes after the results.", "values": {"static_permittivity": 9.96, "electronic_permittivity": 3.0, "ionic_permittivity": 6.96, "refractive_index": 1.73, "principal_refractive_indices": [1.721, 1.732, 1.741], "birefringence": 0.02, "reflectance_below_the_gap": 0.072, "electronic_polarisability_Å3_per_formula_unit": 8.37, "static_permittivity_tensor": [[11.3, 0, 0.2], [0, 8.28, 0], [0.2, 0, 10.3]], "electronic_permittivity_tensor": [[2.99, 0, 0.02], [0, 3.03, 0], [0.02, 0, 2.97]], "born_charges_e": [{"site": "Gd", "mean": 4.07, "tensor": [[4.09, -0.09, 0.04], [0.01, 4.08, -0.1], [0.07, -0.06, 4.04]]}, {"site": "H", "mean": 0.44, "tensor": [[0.4, 0.06, 0.01], [0.07, 0.54, -0.02], [0, 0.04, 0.38]]}, {"site": "S", "mean": 4.03, "tensor": [[3.9, 0.17, -0.02], [-0.3, 4.33, -0.15], [-0.07, 0.06, 3.85]]}, {"site": "O1", "mean": -1.8, "tensor": [[-1.96, -0.84, 0.34], [-0.8, -1.82, 0.09], [0.32, 0.08, -1.63]]}, {"site": "O2", "mean": -1.78, "tensor": [[-1.19, 0.6, -0.18], [0.68, -3.06, 0.45], [-0.19, 0.38, -1.09]]}, {"site": "O3", "mean": -1.64, "tensor": [[-2.07, -0.06, 0.08], [-0.02, -1.34, -0.27], [0.12, -0.26, -1.53]]}, {"site": "O4", "mean": -1.63, "tensor": [[-1.63, -0.03, -0.82], [-0.07, -1.25, -0.1], [-0.81, -0.06, -2.0]]}, {"site": "O5", "mean": -1.68, "tensor": [[-1.55, 0.47, 0.54], [0.54, -1.48, -0.51], [0.57, -0.53, -2.03]]}], "infrared_active_frequencies_cm-1": [40, 69, 119, 123, 134, 142, 142, 157, 172, 178, 179, 203, 204, 213, 227, 288, 290, 358, 364, 375, 383, 458, 460, 484, 501, 591, 596, 604, 616, 626, 635, 765, 783, 864, 865, 975, 993, 1064, 1069, 1152, 1157, 1191, 1219, 3671, 3671], "permittivity_that_each_adds": [0.02, 0.0, 0.05, 0.26, 1.76, 0.0, 1.8, 0.06, 0.11, 0.16, 0.15, 0.09, 0.98, 0.01, 0.04, 0.0, 0.3, 0.1, 0.12, 0.02, 0.05, 0.0, 0.0, 0.0, 0.0, 0.04, 0.01, 0.04, 0.05, 0.04, 0.01, 0.07, 0.03, 0.09, 0.0, 0.05, 0.06, 0.02, 0.08, 0.13, 0.06, 0.09, 0.02, 0.0, 0.0], "other_optical_frequencies_cm-1": [93, 96, 101, 119, 122, 125, 132, 134, 145, 146, 147, 172, 192, 200, 210, 214, 221, 236, 287, 290, 356, 356, 399, 401, 454, 455, 468, 481, 591, 597, 619, 627, 627, 635, 770, 795, 867, 869, 991, 996, 1072, 1074, 1156, 1179, 1191, 1262, 3672, 3679], "highest_polar_longitudinal_frequency_cm-1": 3679}, "structure": {"cell": {"a": 4.413, "b": 12.254, "c": 6.953, "beta": 111.02}, "sites": [["Gd", "4e", 0.1639, 0.0618, 0.3014], ["H", "4e", 0.2128, 0.6541, -0.0206], ["S", "4e", 0.4119, 0.1475, 0.8917], ["O", "4e", 0.1982, 0.0687, 0.9511], ["O", "4e", 0.2353, 0.2503, 0.8268], ["O", "4e", 0.235, 0.5826, 0.0432], ["O", "4e", 0.2917, 0.6661, 0.431], ["O", "4e", 0.4808, 0.0991, 0.7176]], "relaxed_in": "r²SCAN", "starting_structure": "a measured one from the Crystallography Open Database"}, "ground_state": {"method": "r²SCAN", "program": "dft", "energy_above_hull_meV_per_atom": 0, "magnetic_order": "antiferromagnetic", "kind_of_order_is_decided_in_this_method": false}, "notes_on_the_results": {"notes": ["Of the 6.96 that the ions add to the mean permittivity, 1.80 comes from the vibration at 142 cm⁻¹ (kinetic energy 45% O, 40% Gd and 14% S), 1.76 from that at 134 cm⁻¹ (50% O, 36% Gd and 14% S) and 0.98 from that at 204 cm⁻¹ (60% O, 29% Gd and 11% S). The lowest vibration that adds 0.1 or more is at 123 cm⁻¹ (69% Gd and 28% O), and adds 0.26. The polar vibrations' mean frequency, weighted by what each adds and taken over inverse squares, is 165 cm⁻¹. That leaves out those under 123 cm⁻¹, which together add only 0.07.", "The lowest optical vibration's kinetic energy is 63% Gd, 26% O and 11% S, and the highest one's 94% H.", "The structure's symmetry forbids piezoelectricity.", "For comparison, the crystal was relaxed again and calculated wholly in PBEsol. Its volume there is 1.3% smaller. Its gap on the k-mesh is then 3.27 eV. That gives a mean electronic permittivity of 3.45 and a static one of 11.2, with the lowest vibration at 40 cm⁻¹. That relaxation, and any run in PBEsol with phonons or Berry phases, count in this record's times, but not in its values.", "The remaining notes are on the crystal's structure and ground state.", "The magnetic order is undecided, since the lowest states are too close to rank with confidence."]}, "run_times": {"this_property": ["r²SCAN finite-difference Γ-point phonons with their ground state (32 atoms, 30 k-points, spin-polarised): 26 min on 16 vCPUs (AMD EPYC).", "r²SCAN single point with Berry-phase polarisation, 49 runs (32 atoms, 40 k-points, spin-polarised): 18 to 40 s each on 16 vCPUs, summing to 23 min.", "HSE06 single point (32 atoms, 10 k-points, spin-polarised): 39 s on 16 vCPUs (AMD EPYC).", "HSE06 DFPT permittivity and Born charges with their ground state (32 atoms, 10 k-points, further k-points of its own for the field's response, spin-polarised): 5.0 min on 32 vCPUs (AMD EPYC).", "PBEsol single point (32 atoms, 30 k-points, spin-polarised): 43 s on 4 vCPUs (AMD EPYC).", "PBEsol single point (32 atoms, 108 k-points, spin-polarised): 40 s on 16 vCPUs (AMD EPYC).", "PBEsol relaxation (32 atoms, 30 k-points, spin-polarised, 7 steps): 33 s on 16 vCPUs (AMD EPYC).", "PBEsol single point with band energies, 2 runs (32 atoms, 108 k-points, spin-polarised): 41 s (bands at 32 k-points) and 58 s (bands at 84 k-points) on 16 vCPUs (AMD EPYC).", "PBEsol DFPT Γ-point phonons, permittivity and Born charges with their ground state (32 atoms, 30 k-points, further k-points of its own for the field's response, spin-polarised): 5.0 min on 16 vCPUs (AMD EPYC).", "Together these used 18 vCPU-hours."]}}